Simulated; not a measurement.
{"material": "amorphous Ge₁₄Sb₅Te₈₁", "nominal_atomic_percent": {"Ge": 14.0, "Sb": 5.0, "Te": 81.0}, "how_its_cells_were_made": "A learned potential (a NEP) cooled 6 melts of about 100 atoms (starting temperature 1200 K) at 0.7 K/ps, under 0.3 GPa, and another, PET-MAD, annealed them. VASP, in r²SCAN+rVV10 without spin, then relaxed each glass's atoms and volume at 0 K. The melts were cooled under a load, which was chosen to bring six trial glasses near their measured densities. So fast a quench leaves more disorder than a real glass has, and the composition may really crystallise or unmix.", "cell": "Number 1 of 6. One cell's values scatter about the glass's.", "atoms_in_the_cell": {"Ge": 14, "Sb": 4, "Te": 79}, "structure": {"method": "A learned potential's quench, last relaxed in r²SCAN+rVV10 by our DFT code.", "cubic_cell_side_angstrom": 15.168, "positions_angstrom": {"Ge": [[11.0, 10.21, 4.71], [5.21, 1.5, 13.67], [2.78, 14.7, 0.35], [3.55, 6.25, 11.63], [4.38, 13.08, 12.73], [7.08, 8.19, 10.93], [6.04, 12.89, 10.89], [2.76, 9.72, 6.6], [0.63, 6.49, 4.59], [8.34, 9.65, 1.6], [2.06, 13.74, 6.88], [2.35, 5.98, 7.92], [14.84, 5.8, 12.68], [6.97, 5.12, 13.22]], "Sb": [[14.35, 11.5, 6.39], [11.22, 1.7, 6.44], [9.75, 6.3, 2.97], [6.54, 14.89, 2.66]], "Te": [[5.3, 3.17, 2.86], [10.95, 15.08, 8.63], [2.79, 11.14, 12.1], [6.79, 10.83, 7.65], [5.14, 13.2, 0.07], [5.78, 3.5, 7.44], [12.58, 5.41, 11.42], [0.76, 3.43, 12.99], [13.25, 13.46, 14.45], [12.35, 1.53, 11.8], [10.65, 13.02, 2.38], [2.72, 0.36, 8.72], [13.78, 9.7, 11.27], [7.37, 12.63, 4.01], [7.55, 3.92, 0.28], [5.71, 6.87, 2.41], [2.25, 5.7, 1.28], [3.75, 2.26, 0.59], [1.39, 11.43, 8.27], [13.51, 4.52, 6.78], [14.86, 4.78, 1.61], [12.29, 8.38, 6.02], [3.15, 0.23, 12.55], [11.3, 4.05, 2.07], [12.44, 6.92, 3.66], [8.98, 1.21, 2.83], [1.57, 10.83, 4.45], [13.63, 6.58, 15.0], [0.06, 13.25, 2.59], [10.88, 12.26, 6.34], [4.61, 11.87, 4.07], [11.12, 14.57, 13.06], [7.28, 15.12, 13.96], [0.16, 0.98, 9.61], [12.34, 10.82, 2.57], [15.0, 9.2, 0.36], [4.97, 7.15, 9.6], [12.74, 9.75, 13.83], [2.82, 4.91, 5.4], [8.76, 1.87, 12.27], [0.75, 7.91, 6.97], [4.71, 13.43, 6.41], [8.51, 8.99, 8.88], [1.3, 7.6, 11.67], [7.51, 4.9, 9.18], [10.22, 3.44, 14.67], [8.82, 6.36, 11.83], [2.53, 14.68, 3.34], [14.57, 14.39, 5.8], [3.12, 3.73, 11.21], [13.26, 2.72, 14.14], [1.26, 11.85, 0.45], [4.73, 10.98, 9.61], [8.63, 9.26, 4.19], [8.32, 11.88, 11.59], [1.88, 8.13, 2.77], [0.33, 4.39, 8.75], [1.21, 2.0, 3.07], [4.94, 0.98, 4.73], [6.92, 9.95, 12.93], [9.89, 3.42, 8.97], [0.95, 2.76, 5.77], [6.14, 3.03, 11.65], [14.34, 0.36, 0.96], [8.57, 13.57, 8.21], [7.09, 4.55, 5.26], [12.32, 7.73, 9.88], [0.33, 12.82, 12.53], [9.11, 11.81, 0.33], [9.51, 7.62, 0.5], [5.68, 9.46, 1.55], [4.99, 6.71, 13.76], [12.18, 11.03, 8.49], [12.23, 0.1, 4.36], [8.51, 1.63, 5.51], [11.05, 5.65, 7.63], [6.39, 14.97, 9.39], [14.31, 13.64, 10.17], [5.42, 6.99, 5.18]]}}, "density": {"method": "The volume that VASP's r²SCAN+rVV10 gave after the learned potential's quench.", "known_error": "It was about 4% under the measured density in 32 chalcogenide glasses and films.", "g_per_cm3": 5.51}, "thermal_conductivity": {"method": "Calculated by the harmonic theory of Allen and Feldman, in r²SCAN+rVV10 without spin, by our plane-wave PAW DFT code. That relaxed the cell's atoms again at its volume, to 0.003 eV/Å, and found its force constants by perturbation theory, at 300 eV and Γ. They were interpolated to 4×4×4 wavevectors, with the long-ranged forces of the Born charges. A mode's diffusivity sums its couplings to the others by the heat flux, and we gave that sum's delta function a Gaussian's standard deviation of 0.27 meV, which is four spacings of the lower half of the modes. The modes have Bose–Einstein statistics, and the structure is frozen at every temperature. Anharmonicity, the long free paths of sound waves, any electrons' heat and a film's interfaces are left out.", "known_error": "It usually reads low, and it failed its check on changes. For about 35 chalcogenide glasses and films at room temperature, it gave a median of about 0.75 of the measured value, and 0.6 to 1.15 for eight in ten. Most bulk selenides read about 0.7, as did Ge₂Sb₂Te₅, the best-measured film, while one laboratory's films and two Te-rich glasses mostly read high. It followed the changes among bulk Ge–Ga–Se glasses, but among like tellurides it did worse than assuming none. Other temperatures are unchecked, and many such glasses soften or crystallise below 600 K.", "at_300_k_w_per_m_k": 0.122, "along_x_y_and_z_at_300_k_w_per_m_k": [0.126, 0.128, 0.11], "by_temperature_w_per_m_k": {"100 K": 0.115, "150 K": 0.119, "200 K": 0.12, "250 K": 0.121, "300 K": 0.122, "400 K": 0.122, "500 K": 0.122, "600 K": 0.122}}, "dielectric_response": {"method": "Perturbation theory in r²SCAN+rVV10 by our DFT code, on one shifted k-point, with the ions' part from the harmonic modes at Γ. One soft mode can dominate that part in a cell.", "known_error": "These weren't checked against measurements, and defect levels in a quenched cell's gap can inflate them. In 99 chalcogenide cells the electronic constant was a median 6% above that of a method in VASP, and the static one 9%. In this cell, the program warned that the k-points may be too few for this response.", "electronic_dielectric_constant": 19.8, "static_dielectric_constant": 40.3, "mean_born_charges_e": {"Ge": 2.0, "Sb": 2.75, "Te": -0.49}}, "run_times": ["r²SCAN+rVV10 relaxation, perturbation theory with a field and Allen–Feldman sums in our DFT code (97 atoms): 3,036 s on 16 vCPUs (AMD EPYC)."]}